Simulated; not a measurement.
{"formula": "Sr2Ga3Al5", "space_group": "P-4m2", "property": "plasma frequency and Fermi velocity", "method": {"name": "r²SCAN", "program": "The DFT code and BoltzTraP2 26.3.1", "known_error": "In our tests on 28 metals, its plasma frequencies missed the measured ones by 13% in the median and were mostly too high, most of all in the magnets Fe and FeSn, at 1.7 and 2.6 times the measured."}, "notes": ["BoltzTraP2 interpolated the bands from 4158 irreducible k-points. The sums over the Fermi surface are at 300 K, without spin–orbit coupling. The plasma frequency is Drude's, unscreened. All electrons are taken to have one mean free path λ, which isn't calculated. Correlations that make electrons heavier are left out."], "structure": {"cell": {"a": 4.419, "c": 11.007}, "sites": [["Sr", "2g", 0, 0.5, 0.2451], ["Ga", "1a", 0, 0, 0], ["Ga", "2g", 0, 0.5, 0.8691], ["Al", "1b", 0.5, 0.5, 0], ["Al", "1c", 0.5, 0.5, 0.5], ["Al", "1d", 0, 0, 0.5], ["Al", "2g", 0, 0.5, 0.6369]], "relaxed_in": "r²SCAN", "starting_structure": "a calculated one from the Alexandria database"}, "values": {"plasma_frequency_eV": 4.17, "rms_fermi_velocity_1e5_m_per_s": 7.97, "resistivity_times_mean_free_path_1e-16_ohm_m2": 24.5, "lowest_plasma_frequency_eV": 2.06, "highest_plasma_frequency_eV": 4.89, "resistivity_times_mean_free_path_along_best_axis_1e-16_ohm_m2": 18.3, "resistivity_times_mean_free_path_along_worst_axis_1e-16_ohm_m2": 76.2}, "ground_state": {"method": "r²SCAN", "program": "dft", "energy_above_hull_meV_per_atom": 34, "magnetic_order": "none"}, "notes_on_the_results": {"notes": ["The plasma frequency is 4.89 eV in the ab plane and 2.06 along c, with a root mean square of 4.17. On their own k-mesh, these sums have 0.23 states per eV and atom at the Fermi level.", "The resistivity times λ is 18.3 × 10⁻¹⁶ Ω m² in the ab plane and 76.2 along c, with a harmonic mean of 24.5.", "The remaining notes are on the crystal's structure and ground state.", "Another structure of this formula, one from Alexandria in space group Ibam, lies 22 meV per atom below the crystal."]}, "run_times": {"this_property": ["r²SCAN single point with band energies (10 atoms, 200 k-points, bands at 50 k-points): 26 s on 4 vCPUs (AMD EPYC).", "r²SCAN single point with band energies, 11 runs (10 atoms, 200 k-points): from 7 s (bands at 105 k-points) to 64 s (bands at 320 k-points) on 16 vCPUs, summing to 5.8 min.", "BoltzTraP2, band interpolation and Boltzmann transport, 5 runs (10 atoms): from 4 s (5 bands, 252 irreducible k-points) to 16 s (5 bands, 1,560 irreducible k-points) on 4 vCPUs (AMD EPYC), summing to 35 s.", "BoltzTraP2, band interpolation and Boltzmann transport (10 atoms, 5 bands, 4,158 irreducible k-points): 84 s on 32 vCPUs (AMD EPYC).", "Together these used 2.4 vCPU-hours."]}}